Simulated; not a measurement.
{"formula": "MgAu2HF11", "space_group": "P2_1/c", "property": "spin–orbit splittings at the band edges", "method": {"name": "r²SCAN with spin–orbit coupling", "program": "dft", "known_error": "In our tests on 11 semiconductors with no atom heavier than tellurium, r²SCAN's split-off energies were typically 5% under the measured ones (in Carrier and Wei, arXiv:cond-mat/0403409), while its gaps are usually too narrow, and its spin splittings have had only one test against measurement (Sakano et al., arXiv:1205.3005)."}, "notes": ["The bands, and so the gap, were made self-consistent with spin–orbit coupling, with no atom moved.", "The crystal has an inversion, which with time reversal keeps every level twofold, so no band's spins are split.", "Coordinates of k are in the reciprocal axes of the conventional cell.", "The remaining notes are on the crystal's structure and ground state.", "In our tests on compounds of Rh, Ir, Pd, Pt or Au with oxygen or a halogen, the gap in r²SCAN+rVV10 was typically 30 to 50% narrower than HSE06's, which may itself be too wide.", "With spin–orbit coupling a gap in r²SCAN+rVV10 is usually too narrow, so it needn't be nearer the real one than the gap without."], "caution": "The crystal's structure or ground state is in some doubt; see the notes after the results.", "values": {"r²SCAN_gap_without_the_coupling_eV": 2.49, "r²SCAN_gap_with_the_coupling_eV": 2.36, "valence_top_at": "zone-boundary point k = (0.5, 0, 0)", "conduction_bottom_at": "zone-boundary point k = (0.5, 0, 0)", "valence_spin_splitting_meV": 0, "valence_spin_splitting_coefficient_α_eV_Å": 0, "conduction_spin_splitting_meV": 0, "conduction_spin_splitting_coefficient_α_eV_Å": 0}, "structure": {"cell": {"a": 5.28, "b": 15.342, "c": 10.131, "beta": 90.61}, "sites": [["Mg", "4e", 0.0271, 0.2319, 0.1062], ["Au", "4e", 0.2695, 0.0228, 0.2447], ["Au", "4e", 0.4737, 0.7178, 0.6426], ["H", "4e", 0.0157, 0.5916, 0.9288], ["F", "4e", -0.0216, 0.1499, 0.5317], ["F", "4e", 0.0075, 0.5072, 0.8699], ["F", "4e", 0.0437, 0.11, 0.1716], ["F", "4e", 0.1577, 0.7399, 0.7306], ["F", "4e", 0.1334, 0.562, 0.6268], ["F", "4e", 0.2144, 0.1948, 0.9479], ["F", "4e", 0.2959, 0.702, 0.4779], ["F", "4e", 0.3445, 0.2326, 0.6921], ["F", "4e", 0.407, 0.1076, 0.3642], ["F", "4e", 0.4789, 0.5523, 0.3777], ["F", "4e", 0.4794, 0.5648, 0.8179]], "relaxed_in": "r²SCAN+rVV10", "starting_structure": "a calculated one from the Materials Project"}, "ground_state": {"method": "r²SCAN+rVV10", "program": "dft", "energy_above_hull_meV_per_atom": 5, "magnetic_order": "none"}, "notes_on_the_results": {"notes": ["Without the coupling, neither edge is a threefold level that lies clear of the other bands, so no split-off energy is given.", "The remaining notes are on the crystal's structure and ground state.", "The ground state's band edges weren't searched for again with spin–orbit coupling, so its gap with that may be too wide."]}, "run_times": {"this_property": ["r²SCAN single point, 2 runs (60 atoms): 14 s (12 k-points) and 25 s (48 k-points) on 16 vCPUs (AMD EPYC).", "r²SCAN single point with band energies, 2 runs (60 atoms, 12 k-points): 33 s (bands at 35 k-points) and 38 s (bands at 48 k-points) on 16 vCPUs (AMD EPYC).", "r²SCAN+SOC single point with band energies (60 atoms, 12 k-points, with a search for the band edges over many further k-points): 47 s on 16 vCPUs (AMD EPYC).", "Together these used 42 vCPU-minutes."]}}